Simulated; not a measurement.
{"formula": "NaAlSiO4", "space_group": "Pca2_1", "property": "point defect", "of": {"defect": "Na vacancy", "site": ["Na", "4a", 0.0243, 0.0487, 0]}, "method": {"name": "r²SCAN supercell at one k-point, searched from several starting structures in PBEsol, corrected for its size, and set against HSE06's band edges", "program": "VASP 6.6.1, with our DFT code for the band edges and the permittivity, and pydefect 0.10.1 for the correction", "known_error": "This sort of defect wasn't checked systematically, but donors' levels deeper than 0.1 eV were 0.4 eV from measured ones on average, and anion vacancies' 0.6 eV, and localised holes were up to 0.8 eV too deep; formation energies were 0.5 eV off for Schottky and Frenkel pairs, nearly all in halides, and a like calculation of neutral oxygen vacancies was 0.8 eV off."}, "notes": ["Charges from +1 to −1 were calculated, in a supercell of 112 atoms whose images lie 10.3 Å apart. There, at one mean-value k-point, away from Γ, VASP relaxed nine defect structures with PBEsol, and then, with r²SCAN, the best at each charge that the defect held. A relaxation stops, often at its first step in the second functional, once it is predicted to gain under 4 meV more in the first or 8 meV in the second, and that gain is counted. One that runs out of steps may have up to 50 meV left. The size correction (after Kumagai and Oba) uses a static permittivity of 4.6 to 5.6 by axis. Of two sites it is on the one that is lowest at a charge of −1, by 0.11 eV in PBEsol. Its other charges were started only there, and on another site its levels may differ.", "The remaining notes are on the crystal's structure and ground state.", "The gap in r²SCAN is typically 20 to 30% too narrow, by our tests."], "caution": "Some of these results are doubtful; see the notes after them.", "structure": {"cell": {"a": 10.259, "b": 5.16, "c": 13.999}, "sites": [["Na", "4a", 0.0243, 0.0487, 0], ["Na", "4a", 0.2123, 0.5582, 0.2476], ["Al", "4a", 0.0274, 0.9404, 0.7491], ["Al", "4a", 0.2203, 0.5472, -0.003], ["Si", "4a", 0.0312, 0.4412, 0.6224], ["Si", "4a", 0.2225, 0.0468, 0.3741], ["O", "4a", 0.0024, 0.856, 0.1515], ["O", "4a", -0.0075, 0.6241, 0.7124], ["O", "4a", 0.0575, 0.4882, 0.0296], ["O", "4a", 0.0708, 0.9875, 0.3482], ["O", "4a", 0.1837, 0.483, 0.5975], ["O", "4a", 0.1908, 0.9628, 0.7825], ["O", "4a", 0.2632, 0.8754, 0.4667], ["O", "4a", 0.2444, 0.3517, 0.3979]], "relaxed_in": "r²SCAN", "starting_structure": "a measured one from the Crystallography Open Database"}, "values": {"host_band_gap_eV": 6.52, "stable_charges": [0, -1], "further_charges_may_be_stable": true, "transition_levels": [{"charges": "0/-1", "above_valence_band_eV": 1.95, "below_conduction_band_eV": 4.57, "kind": "hole localised at the defect"}], "formation_energy_with_fermi_level_at_valence_band_top_eV": {"0": 1.96, "-1": 3.9}, "formation_energy_with_fermi_level_in_mid_gap_eV": 0.65, "growth_for_these_energies": {"favours_the_defect": "most", "chemical_potentials_from_elements_at_0_K_eV": {"Na": -2.77}, "in_equilibrium_with": ["O₂ gas at 1000 K and 1 bar", "solid NaAlSi₂O₆ from the Materials Project", "solid Al₂O₃ from the Materials Project"]}, "opposite_growth": {"chemical_potentials_from_elements_at_0_K_eV": {"Na": -0.48}, "in_equilibrium_with": ["elemental Si", "solid NaAlO₂ from the Materials Project", "solid Na₂SiO₃ from the Materials Project"], "adds_to_formation_energy_eV": 2.29}, "unpaired_electrons": {"0": 1, "-1": 0}, "capture_of_a_carrier": {"charge_before": 0, "captures": "electron", "zero_phonon_line_eV": 4.57, "relaxation_energy_eV": 1.43, "mean_phonon_energy_meV": 85, "huang_rhys_factor": 16.8, "classical_barrier_to_nonradiative_capture_eV": 1.73, "emission_peak_if_radiative_eV": 3.15, "emission_width_at_300_K_eV": 0.85}}, "ground_state": {"method": "r²SCAN", "program": "our DFT code", "energy_above_hull_meV_per_atom": 0, "magnetic_order": "none"}, "notes_on_the_results": {"notes": ["Aligned by the mean electrostatic potential, HSE06's valence-band top lies 0.84 eV below r²SCAN's, and its conduction-band bottom 0.26 eV above r²SCAN's, whose gap is 5.42 eV with the supercell's settings. Unless it is said below, a deep level stays put while those edges move, so its depth changes by that edge's shift.", "At the level (0/−1) the hole is localised on a single O (one with 1 Al, 1 Na and 1 Si neighbours). Its energy is taken from the orbital that it empties, in the distorted cell with that orbital filled, since r²SCAN would spread it out, and moves with the valence-band top from r²SCAN to HSE06. It isn't known whether the defect can turn positive, since no starting structure put a second hole into the first one's distortion.", "At a charge of −1, its 4 nearest O (at first 2.33 to 2.40 Å away) move about 0.15 Å outwards. At a charge of 0 the defect has the localised hole. 72% of its orbital is on one O, with 18% on another O nearby. The first O's bond to Si, of 1.61 Å, lengthens by 0.08 Å, its bond to Al, of 1.72 Å, lengthens by 0.11 Å, and its bond to Na, of 2.67 Å, lengthens by 0.07 Å.", "At a charge of 0 the defect can capture an electron from the conduction-band bottom, which frees 4.57 eV. The atoms then move, by 2.6 amu^½ Å in mass-weighted distance, and give 1.43 eV to phonons, so the emission peaks at 3.15 eV. Of that relaxation, 0.37 eV is the correction for the cell's size, mostly for the ions' polarisation beyond it. The motion and its forces are only those within the cell. By the forces that set off that motion, the phonons' mean energy is 85 meV, and so the Huang–Rhys factor is 17. That makes the band 0.82 eV wide at half its height in the cold, and 0.85 eV at 300 K. The two states' parabolas cross 1.7 eV up, which is the classical barrier to capture without light. Any error in HSE06's gap passes into these energies. Stiff modes rule the phonons' mean energy, so the Huang–Rhys factor is a lower bound. In our tests in GaN, this method's emission peaks were 0.15 to 0.9 eV too low.", "By this method a hole also traps itself in the perfect crystal, by 0.91 eV, so no more than the rest of its depth binds it to the defect.", "With the Fermi level at the valence-band top, the formation energy is 5.05 eV at a charge of +1. By these runs that charge is never stable, and in a larger cell the defect may not keep it.", "O₂ is taken as no richer than at 1000 K and 1 bar, and all else is at 0 K. With the Fermi level less than 2.61 eV below the conduction-band bottom its energy is below zero, so it would form until it had pushed the Fermi level back.", "HSE06 often makes so wide a gap too narrow, by a few tenths of an eV or, in the widest, by over 2 eV, so levels may lie further from one edge or both than is given, and one just inside the true gap may be missed. The edges' error also passes into the formation energies of charged states, and of those with a shallow or localised carrier."]}, "run_times": {"this_property": ["Our DFT code, r²SCAN single point (56 atoms, 16 k-points): 35 s on 4 vCPUs (AMD EPYC).", "Our DFT code, HSE06 single point (56 atoms, 8 k-points): 2.1 min on 32 vCPUs (AMD EPYC).", "Our DFT code, r²SCAN single point with band energies (56 atoms, 32 k-points, bands at 4 k-points): 24 s on 16 vCPUs (AMD EPYC).", "Our DFT code, r²SCAN DFPT Γ-point phonons, permittivity and Born charges with their ground state (56 atoms, 16 k-points, further k-points of its own for the field's response): 3.6 min on 16 vCPUs (AMD EPYC).", "pydefect, finite-size charge corrections, 15 runs: 2 to 4 s each on 4 vCPUs, summing to 45 s.", "Its runs, timed or not, include those on the perfect crystal, and any on an element, but not those behind its hull of competing phases."]}}